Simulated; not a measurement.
{"formula": "C3H7NNiO7", "space_group": "P2_12_12_1", "property": "Bader charges", "method": {"name": "r²SCAN+U+rVV10 (U = 2.4 eV on Ni), with Bader's analysis of the density", "program": "our DFT code", "known_error": "In our tests on over 100 crystals, our DFT code's and VASP's mean charges of an element differed by 0.01 e in the median, and by about 0.3 e at most, in perchlorates, where our DFT code's match a calculation with all the electrons."}, "notes": ["Sites are numbered by element in the order of the structure's list, and are given only where an element's atoms differ by 0.05 e or more.", "A Bader charge is not an oxidation state: in a salt it's usually smaller, and in an alloy it also counts how the atoms share the space.", "Our own script averages the atoms' charges, and gives any maximum of the density on a bond between two like atoms of a non-metal or metalloid to those atoms.", "The remaining notes are on the crystal's structure and ground state.", "In our tests on oxides of divalent Mn or Ni, the gap in r²SCAN with a U was mostly too narrow, by up to 1.8 eV.", "r²SCAN+U+rVV10 can choose the wrong magnetic order, or give one to a crystal that really has none."], "values": {"mean_charges_e": {"N": -0.62, "H": 0.36, "Ni": 1.41, "C": 1.69, "O": -1.19}, "charges_of_unlike_sites_e": {"H1": 0.51, "H2": 0.54, "H3": 0.09, "H4": 0.5, "H5": 0.11, "H6": 0.65, "H7": 0.11, "O1": -1.26, "O2": -0.78, "O3": -1.27, "O4": -1.26, "O5": -1.27, "O6": -1.26, "O7": -1.26}, "mean_basin_volumes_Å3": {"N": 12.1, "H": 3.8, "Ni": 8.8, "C": 6.3, "O": 15.1}}, "structure": {"cell": {"a": 7.549, "b": 7.829, "c": 12.498}, "sites": [["N", "4a", 0.0304, 0.067, 0.2489], ["H", "4a", 0.0212, 0.564, 0.3275], ["H", "4a", 0.0661, 0.6117, 0.1974], ["H", "4a", 0.0848, 0.1857, 0.7293], ["H", "4a", 0.1418, 0.1438, 0.2502], ["H", "4a", 0.1232, 0.3083, 0.0402], ["H", "4a", 0.1663, 0.9068, 0.3365], ["H", "4a", 0.224, 0.2023, 0.4748], ["Ni", "4a", 0.0436, 0.4914, 0.5796], ["C", "4a", 0.0505, 0.7331, 0.7565], ["C", "4a", 0.1814, 0.7616, 0.0376], ["C", "4a", 0.2174, 0.2702, 0.9776], ["O", "4a", 0.0349, 0.836, 0.0425], ["O", "4a", 0.0777, 0.8992, 0.2766], ["O", "4a", 0.103, 0.8605, 0.8094], ["O", "4a", 0.146, 0.659, 0.6888], ["O", "4a", 0.1511, 0.6365, 0.4589], ["O", "4a", 0.1877, 0.1327, 0.9278], ["O", "4a", 0.2273, 0.6443, 0.1015]], "relaxed_in": "r²SCAN+U+rVV10 (U = 2.4 eV on Ni)", "starting_structure": "a measured one from the Crystallography Open Database"}, "ground_state": {"method": "r²SCAN+U+rVV10", "program": "our DFT code", "energy_above_hull_meV_per_atom": 217, "magnetic_order": "antiferromagnetic"}, "notes_on_the_results": {"notes": ["The basins leave out 7% of the cell, where the density is under 0.001 electrons per bohr³."]}, "run_times": {"this_property": ["Our DFT code, r²SCAN+U+rVV10 single point with Bader charges (76 atoms, 75 k-points, spin-polarised): 3.7 min on 16 vCPUs (AMD EPYC)."]}}